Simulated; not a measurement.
{"formula": "Zn2BeO3", "space_group": "Imm2", "property": "spontaneous polarisation and its reversal", "method": {"name": "r²SCAN, by the Berry phase along a path from a relaxed non-polar structure, at 0 K", "program": "The DFT code, with our own scripts for that structure, the path, the branch and the barrier", "known_error": "No measurement tests this route's polarisation, but those of 22 ferroelectric phases were typically 28% from the measured ones in our tests."}, "notes": ["The polarisation by this route is the change from the reference, a non-polar structure halfway to the reversed crystal, on the one branch that the Berry phase follows over 7 points of a path from there to the crystal, which are interpolated and not relaxed. It is the charge that this route carries, and one that moves other atoms, or turns whole molecules, can give another size or the opposite sign.", "The reference was relaxed with its symmetry held, and is given with its own axes, origin and order of sites.", "The remaining notes are on the crystal's structure and ground state.", "The gap of an oxide of Zn, Cd, In or tetravalent Sn in r²SCAN is often half the real one."], "caution": "Some of these results are doubtful; see the notes after them.", "values": {"spontaneous_polarisation_μC_per_cm2": null, "switching_barrier_upper_bound_meV_per_atom": 428, "polar_well_depth_upper_bound_meV_per_atom": null, "ideal_switching_field_upper_bound_MV_per_cm": null, "polarisation_by_this_route_μC_per_cm2": 6.7, "its_components_along_the_axes_μC_per_cm2": {"c": 6.7}, "quanta_between_branches_μC_per_cm2": {"c": 118}, "shifts_along_the_polarisation_Å": {"Zn": 0.04, "Be": 0.05, "O1": -0.02, "O2": 0.01}, "reference_band_gap_eV": 1.65, "reference_energy_above_the_crystal_meV_per_atom": 333, "reference_structure": {"space_group": "P-1", "cell": {"a": 2.873, "b": 4.882, "c": 5.377, "alpha": 75.44, "beta": 75.43, "gamma": 89.48}, "sites": [["Zn", "2i", 0.386, 0.5792, 0.7384], ["Be", "1a", 0, 0, 0], ["O", "1g", 0, 0.5, 0.5], ["O", "2i", 0.2148, 0.2306, 0.0714]]}}, "structure": {"cell": {"a": 2.985, "b": 9.104, "c": 4.371}, "sites": [["Zn", "4d", 0, 0.3382, 0], ["Be", "2a", 0, 0, 0.0028], ["O", "2b", 0, 0.5, 0.298], ["O", "4d", 0, 0.1483, 0.2114]], "relaxed_in": "r²SCAN", "starting_structure": "a calculated one from the Alexandria database"}, "ground_state": {"method": "r²SCAN", "program": "dft", "energy_above_hull_meV_per_atom": 64, "magnetic_order": "none"}, "notes_on_the_results": {"notes": ["The polarisation is given as this route's and not as the crystal's, since a path with a barrier of over 300 meV per atom doesn't show that a field could reverse the crystal.", "The shifts of the crystal's sites run from the reference to the crystal, and are measured from the mean of the O atoms. The largest shift in any direction is 1.59 Å, of Zn.", "The path has a hump, 49% of the way from the crystal to the reference. It may be far smaller or absent on a better path, and another route could be easier. Without the hump, the barrier would be the reference's own height.", "No switching field is given, since that needs a clear barrier, and a polarisation that is sizeable and grows steadily all along the path.", "The path has a gap at every point that was calculated.", "The reference lies so high that it says little of how firmly the crystal is polar, and no depth is given for the polar well.", "The search went on to far references, which take a large shear, or a shift of over 1.2 Å for some atom or 0.56 Å as a root mean square, but any that DFT was given couldn't be relaxed, or changed too far as it relaxed."]}, "run_times": {"this_property": ["r²SCAN relaxation, 7 runs (6 atoms): from 7 s (128 k-points, 2 steps) to 21 s (180 k-points, 15 steps) on 4 vCPUs (AMD EPYC), summing to 86 s.", "r²SCAN single point, 2 runs (6 atoms): 8 s (960 k-points) and 12 s (528 k-points) on 4 vCPUs (AMD EPYC).", "r²SCAN single point with band energies, 2 runs (6 atoms, 128 k-points): 9 s (bands at 38 k-points) and 13 s (bands at 426 k-points) on 4 vCPUs (AMD EPYC).", "r²SCAN single point with Berry-phase polarisation, 6 runs (6 atoms, 12×12×12 k-mesh): 26 to 48 s each on 16 vCPUs (AMD EPYC), summing to 3.3 min.", "r²SCAN single point with Berry-phase polarisation (6 atoms, 12×12×12 k-mesh): 38 s on 4 vCPUs (AMD EPYC).", "The learned potential PET-OMat, screening of polarisation-switching paths (6 atoms, 2 paths): 11 s on 4 vCPUs (AMD EPYC).", "Together these used 64 vCPU-minutes."]}}